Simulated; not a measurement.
{"series": "The ions of M(OMe)3(SMe), in the gas", "what_changes": "the central atom, M", "about": "These values are gathered from the members' own records, and the series may have further members that aren't given here. A pair of members is compared in the methods that have both. The methods disagree on it if two put it in opposite orders, each by more than any stated margin, and it's otherwise too close to tell if one is within that margin. Signs are counted likewise. A percentage is null where the mean size is within the margin. Agreement between methods doesn't show that they're right.", "quantities": [{"quantity": "the vertical ionisation energy, in eV", "methods_and_checks": ["Single points in PySCF, in a triple-zeta basis with diffuse functions (quadruple zeta for CCSD(T)), on ωB97X-D3(BJ) structures, with a shared spin–orbit shift and, unless the value is vertical, zero-point energy. A member may never have been made. The check that follows covers only the members that are marked as within it. On 24 measured vertical ionisation energies of transition metals' compounds (d⁰ and d¹⁰ halides and oxides, metallocenes and two carbonyls), ωB97M-V is off by a mean of 0.22 eV (2.3%), which passes the limit of 5% that was set beforehand, as do its trends."], "members": [{"member": "Ti(OMe)3(SMe)", "ωB97M-V": 8.32, "PBE0-D3(BJ)": 8.17, "r²SCAN-D4": 8.05, "B2GP-PLYP-D3(BJ)": 8.2}, {"member": "Zr(OMe)3(SMe)", "ωB97M-V": 8.4, "PBE0-D3(BJ)": 8.23, "r²SCAN-D4": 8.06, "B2GP-PLYP-D3(BJ)": 8.31}, {"member": "Hf(OMe)3(SMe)", "ωB97M-V": 8.46, "PBE0-D3(BJ)": 8.27, "r²SCAN-D4": 8.08, "B2GP-PLYP-D3(BJ)": 8.37}], "agreement": {"margin": 0.05, "all methods": {"on_each_member's_sign": {"agree": 3, "disagree": 0}, "on_each_pair's_order": {"agree": 0, "disagree": 0, "too_close_to_tell": 3}}, "PBE0-D3(BJ) against ωB97M-V": {"on_each_member's_sign": {"agree": 3, "disagree": 0}, "on_each_pair's_order": {"agree": 2, "disagree": 0, "too_close_to_tell": 1}, "mean_difference": -0.17, "mean_absolute_difference_as_percent_of_the_mean_size": 2.0, "mean_absolute_difference_in_changes_between_members_as_percent_of_their_mean_size": 28.6}, "r²SCAN-D4 against ωB97M-V": {"on_each_member's_sign": {"agree": 3, "disagree": 0}, "on_each_pair's_order": {"agree": 0, "disagree": 0, "too_close_to_tell": 3}, "mean_difference": -0.33, "mean_absolute_difference_as_percent_of_the_mean_size": 3.9, "mean_absolute_difference_in_changes_between_members_as_percent_of_their_mean_size": 78.6}, "B2GP-PLYP-D3(BJ) against ωB97M-V": {"on_each_member's_sign": {"agree": 3, "disagree": 0}, "on_each_pair's_order": {"agree": 3, "disagree": 0}, "mean_difference": -0.1, "mean_absolute_difference_as_percent_of_the_mean_size": 1.2, "mean_absolute_difference_in_changes_between_members_as_percent_of_their_mean_size": 21.4}}}, {"quantity": "the adiabatic ionisation energy, in eV", "methods_and_checks": ["Single points in PySCF, in a triple-zeta basis with diffuse functions (quadruple zeta for CCSD(T)), on ωB97X-D3(BJ) structures, with a shared spin–orbit shift and, unless the value is vertical, zero-point energy. A member may never have been made. Each ion has the lowest form that any start reached. Other isomers weren't searched for, and may lie lower. The check that follows covers only the members that are marked as within it. On 23 measured adiabatic ionisation energies of transition metals' compounds (small oxides, carbonyls, Cp compounds and three monofluorides), ωB97M-V is off by a mean of 0.22 eV (2.9%), which passes the limit of 5% that was set beforehand, as do its trends."], "members": [{"member": "Ti(OMe)3(SMe)", "ωB97M-V": 7.78, "PBE0-D3(BJ)": 7.68, "r²SCAN-D4": 7.65, "B2GP-PLYP-D3(BJ)": 7.66}, {"member": "Zr(OMe)3(SMe)", "ωB97M-V": 7.9, "PBE0-D3(BJ)": 7.8, "r²SCAN-D4": 7.75, "B2GP-PLYP-D3(BJ)": 7.82}, {"member": "Hf(OMe)3(SMe)", "ωB97M-V": 8.01, "PBE0-D3(BJ)": 7.89, "r²SCAN-D4": 7.83, "B2GP-PLYP-D3(BJ)": 7.92}], "agreement": {"margin": 0.05, "all methods": {"on_each_member's_sign": {"agree": 3, "disagree": 0}, "on_each_pair's_order": {"agree": 3, "disagree": 0}}, "PBE0-D3(BJ) against ωB97M-V": {"on_each_member's_sign": {"agree": 3, "disagree": 0}, "on_each_pair's_order": {"agree": 3, "disagree": 0}, "mean_difference": -0.107, "mean_absolute_difference_as_percent_of_the_mean_size": 1.4, "mean_absolute_difference_in_changes_between_members_as_percent_of_their_mean_size": 8.7}, "r²SCAN-D4 against ωB97M-V": {"on_each_member's_sign": {"agree": 3, "disagree": 0}, "on_each_pair's_order": {"agree": 3, "disagree": 0}, "mean_difference": -0.153, "mean_absolute_difference_as_percent_of_the_mean_size": 1.9, "mean_absolute_difference_in_changes_between_members_as_percent_of_their_mean_size": 21.7}, "B2GP-PLYP-D3(BJ) against ωB97M-V": {"on_each_member's_sign": {"agree": 3, "disagree": 0}, "on_each_pair's_order": {"agree": 3, "disagree": 0}, "mean_difference": -0.0967, "mean_absolute_difference_as_percent_of_the_mean_size": 1.2, "mean_absolute_difference_in_changes_between_members_as_percent_of_their_mean_size": 17.4}}}, {"quantity": "the adiabatic electron affinity, in eV", "methods_and_checks": ["Single points in PySCF, in a triple-zeta basis with diffuse functions (quadruple zeta for CCSD(T)), on ωB97X-D3(BJ) structures, with a shared spin–orbit shift and, unless the value is vertical, zero-point energy. A member may never have been made. Each ion has the lowest form that any start reached. Other isomers weren't searched for, and may lie lower. The check that follows covers only the members that are marked as within it. On 36 measured adiabatic electron affinities of transition metals' compounds (mostly oxides and carbonyls, with only two halides), ωB97M-V is off by a mean of 0.20 eV (9.8%), which passes the limit of 12% that was set beforehand, as do its trends."], "members": [{"member": "Ti(OMe)3(SMe)", "ωB97M-V": 1.05, "PBE0-D3(BJ)": 0.87, "r²SCAN-D4": 0.58, "B2GP-PLYP-D3(BJ)": 0.64}, {"member": "Zr(OMe)3(SMe)", "note": "In ωB97M-V the anion lies above the neutral and a free electron, so it's at best metastable.", "ωB97M-V": -0.1, "PBE0-D3(BJ)": -0.09, "r²SCAN-D4": -0.01, "B2GP-PLYP-D3(BJ)": -0.2}, {"member": "Hf(OMe)3(SMe)", "note": "In ωB97M-V the anion lies above the neutral and a free electron, so it's at best metastable.", "ωB97M-V": -0.37, "PBE0-D3(BJ)": -0.32, "r²SCAN-D4": -0.26, "B2GP-PLYP-D3(BJ)": -0.42}], "agreement": {"margin": 0.05, "all methods": {"on_each_member's_sign": {"agree": 2, "disagree": 0, "too_close_to_tell": 1}, "on_each_pair's_order": {"agree": 3, "disagree": 0}}, "PBE0-D3(BJ) against ωB97M-V": {"on_each_member's_sign": {"agree": 3, "disagree": 0}, "on_each_pair's_order": {"agree": 3, "disagree": 0}, "mean_difference": -0.04, "mean_absolute_difference_as_percent_of_the_mean_size": 15.8, "mean_absolute_difference_in_changes_between_members_as_percent_of_their_mean_size": 16.2}, "r²SCAN-D4 against ωB97M-V": {"on_each_member's_sign": {"agree": 2, "disagree": 0, "too_close_to_tell": 1}, "on_each_pair's_order": {"agree": 3, "disagree": 0}, "mean_difference": -0.09, "mean_absolute_difference_as_percent_of_the_mean_size": 44.1, "mean_absolute_difference_in_changes_between_members_as_percent_of_their_mean_size": 40.8}, "B2GP-PLYP-D3(BJ) against ωB97M-V": {"on_each_member's_sign": {"agree": 3, "disagree": 0}, "on_each_pair's_order": {"agree": 3, "disagree": 0}, "mean_difference": -0.187, "mean_absolute_difference_as_percent_of_the_mean_size": 36.8, "mean_absolute_difference_in_changes_between_members_as_percent_of_their_mean_size": 25.4}}}, {"quantity": "the peak of the total cross section for ionisation by electrons, in Å²", "methods_and_checks": ["The binary-encounter-Bethe (BEB) model, on PySCF's Hartree–Fock orbitals with its threshold moved to DFT's ionisation energy, or on G₀W₀'s levels from ωB97X-D3(BJ). Both have core potentials beyond Ne. On 1 measured peak cross section of a transition metal's compound, BEB on Hartree–Fock's levels is off by 0.30 Å² (2.0%), but that is too few to judge."], "members": [{"member": "Ti(OMe)3(SMe)", "BEB on Hartree–Fock's levels": 22.3, "BEB on G₀W₀'s levels": 26.0}, {"member": "Zr(OMe)3(SMe)", "BEB on Hartree–Fock's levels": 23.2, "BEB on G₀W₀'s levels": 27.0}, {"member": "Hf(OMe)3(SMe)", "BEB on Hartree–Fock's levels": 23.1, "BEB on G₀W₀'s levels": 26.6}], "agreement": {"BEB on G₀W₀'s levels against BEB on Hartree–Fock's levels": {"on_each_member's_sign": {"agree": 3, "disagree": 0}, "on_each_pair's_order": {"agree": 3, "disagree": 0}, "mean_difference": 3.67, "mean_absolute_difference_as_percent_of_the_mean_size": 16.0, "mean_absolute_difference_in_changes_between_members_as_percent_of_their_mean_size": 33.3}}}, {"quantity": "the mean static electronic polarisability, in Å³", "methods_and_checks": ["ωB97M-V without its VV10 term, in PySCF, with all electrons in x2c-TZVPPall and diffuse functions. The polarisability is the electronic part alone, from the dipole in small static fields. The check that follows covers only the members that are marked as within it. On 16 measured polarisabilities (of hydrides, halides, three metallocenes and OsO4), ωB97M-V is off by a mean of 0.31 Å³ (3.6%), which passes the limit of 6% that was set beforehand, as do its trends."], "members": [{"member": "Ti(OMe)3(SMe)", "ωB97M-V": 19.1}, {"member": "Zr(OMe)3(SMe)", "ωB97M-V": 19.5}, {"member": "Hf(OMe)3(SMe)", "ωB97M-V": 19.2}]}]}